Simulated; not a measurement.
{"formula": "Na3CoH6", "space_group": "Pnma", "property": "electric field gradients and quadrupole couplings", "method": {"name": "r²SCAN", "program": "dft", "known_error": "In our tests on 74 crystals, 83 quadrupole couplings of various elements lay typically 10% from the measured ones, and within 25% four times in five, though small ones can be far off."}, "notes": ["The gradients are for atoms at rest. Vzz is the tensor's principal value of largest size. A coupling is the size of eQVzz/h, for the isotope's tabulated quadrupole moment Q (Stone, IAEA, INDC(NDS)-0833, 2021). A site's number counts its element's sites in the structure's order.", "Our tests had no ²H.", "The remaining notes are on the crystal's structure and ground state.", "The gap in r²SCAN is typically 20 to 30% too narrow, by our tests."], "caution": "Some of these results are doubtful; see the notes after them.", "structure": {"cell": {"a": 8.99, "b": 5.051, "c": 9.288}, "sites": [["Na", "4c", 0.0446, 0.25, 0.1269], ["Na", "4c", 0.2175, 0.25, 0.7508], ["Na", "4c", 0.3969, 0.25, 0.0335], ["Co", "4c", 0.2214, 0.25, 0.3994], ["H", "4c", 0.1315, 0.25, 0.5384], ["H", "4c", 0.3064, 0.25, 0.2554], ["H", "8d", 0.1132, 0.0402, 0.3404], ["H", "8d", 0.1746, 0.5304, 0.9605]], "relaxed_in": "r²SCAN", "starting_structure": "a calculated one from the Open Quantum Materials Database"}, "values": {"sites": {"Na1": {"Vzz_1e21_V_per_m2": -1.29, "asymmetry": 0.86, "Vzz_axis": "at 48° to the line to its nearest atom, an H", "isotope": "23Na", "quadrupole_coupling_size_MHz": 3.23, "highest_NQR_line_MHz": 1.81}, "Na2": {"Vzz_1e21_V_per_m2": 1.84, "asymmetry": 0.06, "Vzz_axis": "at 86° to the line to its nearest atom, an H", "isotope": "23Na", "quadrupole_coupling_size_MHz": 4.63, "highest_NQR_line_MHz": 2.32}, "Na3": {"Vzz_1e21_V_per_m2": 0.47, "asymmetry": 0.29, "Vzz_axis": "towards a neighbouring H", "isotope": "23Na", "quadrupole_coupling_size_MHz": 1.19, "highest_NQR_line_MHz": 0.601}, "Co": {"Vzz_1e21_V_per_m2": 1.18, "asymmetry": 0.4, "isotope": "59Co", "quadrupole_coupling_size_MHz": 12.0, "highest_NQR_line_MHz": 2.52}, "H1": {"Vzz_1e21_V_per_m2": 1.15, "asymmetry": 0.17, "isotope": "2H", "quadrupole_coupling_size_MHz": 0.08, "highest_NQR_line_MHz": 0.063}, "H2": {"Vzz_1e21_V_per_m2": 1.19, "asymmetry": 0.01, "isotope": "2H", "quadrupole_coupling_size_MHz": 0.083, "highest_NQR_line_MHz": 0.062}, "H3": {"Vzz_1e21_V_per_m2": 1.0, "asymmetry": 0.04, "isotope": "2H", "quadrupole_coupling_size_MHz": 0.069, "highest_NQR_line_MHz": 0.052}, "H4": {"Vzz_1e21_V_per_m2": 1.06, "asymmetry": 0.07, "isotope": "2H", "quadrupole_coupling_size_MHz": 0.073, "highest_NQR_line_MHz": 0.056}}}, "ground_state": {"method": "r²SCAN", "program": "dft", "energy_above_hull_meV_per_atom": 0, "magnetic_order": "none"}, "notes_on_the_results": {"notes": ["Where the asymmetry is near 1, Vzz's sign and axis say little."]}, "run_times": {"this_property": ["r²SCAN single point with electric field gradients (40 atoms, 90 k-points): 12 s on 16 vCPUs (Intel Xeon)."]}}